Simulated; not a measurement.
{"material": "amorphous B₀.₈Mg₀.₂O₁.₄ on 4H-SiC", "family": "amorphous insulators on GaN and silicon carbide", "design": {"channel": "4H-SiC", "host": "B", "guest": "Mg", "share": 0.2, "nitrogen": 0}, "what": "one periodic stack of amorphous B₀.₈Mg₀.₂O₁.₄ and 4H-SiC(0001), with two interfaces", "formula": "Mg10B40C120H24O82Si120", "method": "Quenched from the melt with the learned potential PET-MAD, and partly relaxed in r²SCAN with the channel's inner planes held. The barriers use this stack's line-up, HSE06 edges for the channel, and dielectric-dependent PBE0 edges for the vibrating glass. The channel is two mirrored halves, whose backs are capped with hydrogen and face each other across a gap.", "check_against_measurements": {"summary": "Barriers for holes were compared with 18 photoemission values from three groups, mostly of simple oxides on GaN. A change of insulator within one group's values was 0.63 eV off, against 1.03 eV for predicting no change, but among the metal oxides alone it was hardly better than predicting no change. Barriers for electrons failed the same check (1.6 eV off, no better than no change), and oxynitrides, the interface's own dipole and the other properties are unchecked.", "properties": {"barrier for holes": {"bar": "missed, with an error in a change of 0.63 eV, where 0.5 was allowed and predicting no change gives 1.03", "least_change_taken_as_resolved": "0.65 eV"}}, "failed": {"barrier for electrons": "an error in a change of 1.63 eV, against a bar of 0.50 and 1.60 for predicting no change"}}, "caveats": ["The hybrid's gaps of these glasses can miss those of real films by about 2 eV either way. Silica's is 9.9 eV against a measured 8.9 (Afanas'ev and Stesmans, 2000), and MgO's barriers on GaN are 2.3 eV for holes and 0.1 for electrons, against a measured 1.2 and 2.8 (Supardan and colleagues, 2019)."], "caution": "Some of these results are doubtful; see the notes after them.", "quench_ps": 13.8, "barriers_ev": {"electrons": 2.914, "holes": 2.891}, "r2scan_gap_at_one_k_point_ev": 2.856, "largest_force_left_ev_angstrom": 0.131, "structure_from_learned_potential": {"lattice_angstrom": [[9.228, 5.328, 0.0], [-9.228, 5.328, 0.0], [0.0, 0.0, 46.224]], "sites_fractional": [["Si", 0.9972, 0.5018, 0.5913], ["Si", 0.168, 0.8355, 0.5925], ["Si", 0.0004, 0.0081, 0.5923], ["Si", 0.1613, 0.3297, 0.5933], ["Si", 0.3288, 0.6741, 0.5936], ["Si", 0.3326, 0.1695, 0.5939], ["Si", 0.5014, 0.5053, 0.5946], ["Si", 0.6692, 0.837, 0.5915], ["Si", 0.5043, 0.0094, 0.5931], ["Si", 0.6694, 0.3412, 0.5916], ["Si", 0.8352, 0.6708, 0.5914], ["Si", 0.8247, 0.1635, 0.5934], ["C", 0.1635, 0.6678, 0.5783], ["C", 0.3342, 0.0036, 0.5799], ["C", 0.1686, 0.1699, 0.5784], ["C", 0.3312, 0.5035, 0.582], ["C", 0.4999, 0.8373, 0.5799], ["C", 0.4995, 0.3375, 0.5804], ["C", 0.6666, 0.6679, 0.5791], ["C", 0.8335, 0.0032, 0.5782], ["C", 0.6669, 0.1739, 0.5784], ["C", 0.8337, 0.5042, 0.577], ["C", 0.0015, 0.8393, 0.5802], ["C", 0.9963, 0.3328, 0.5803], ["Si", 0.1661, 0.6668, 0.538], ["Si", 0.3336, 0.0009, 0.5388], ["Si", 0.1672, 0.1672, 0.5382], ["Si", 0.333, 0.5006, 0.5394], ["Si", 0.4997, 0.834, 0.5387], ["Si", 0.4997, 0.334, 0.5389], ["Si", 0.6663, 0.6662, 0.5383], ["Si", 0.8335, 0.0008, 0.5381], ["Si", 0.6668, 0.1681, 0.5381], ["Si", 0.8332, 0.5003, 0.5373], ["Si", 0.0004, 0.8345, 0.5386], ["Si", 0.999, 0.3327, 0.5388], ["C", 0.1667, 0.5, 0.5249], ["C", 0.3333, 0.8333, 0.5249], ["C", 0.1667, 1.0, 0.5249], ["C", 0.3333, 0.3333, 0.5249], ["C", 0.5, 0.6667, 0.5249], ["C", 0.5, 0.1667, 0.5249], ["C", 0.6667, 0.5, 0.5249], ["C", 0.8333, 0.8333, 0.5249], ["C", 0.6667, 1.0, 0.5249], ["C", 0.8333, 0.3333, 0.5249], ["C", 0.0, 0.6667, 0.5249], ["C", 0.0, 0.1667, 0.5249], ["Si", 0.1667, 0.5, 0.4839], ["Si", 0.3333, 0.8333, 0.4839], ["Si", 0.1667, 1.0, 0.4839], ["Si", 0.3333, 0.3333, 0.4839], ["Si", 0.5, 0.6667, 0.4839], ["Si", 0.5, 0.1667, 0.4839], ["Si", 0.6667, 0.5, 0.4839], ["Si", 0.8333, 0.8333, 0.4839], ["Si", 0.6667, 1.0, 0.4839], ["Si", 0.8333, 0.3333, 0.4839], ["Si", 0.0, 0.6667, 0.4839], ["Si", 0.0, 0.1667, 0.4839], ["C", 0.1667, 0.6667, 0.4703], ["C", 0.3333, 0.0, 0.4703], ["C", 0.1667, 0.1667, 0.4703], ["C", 0.3333, 0.5, 0.4703], ["C", 0.5, 0.8333, 0.4703], ["C", 0.5, 0.3333, 0.4703], ["C", 0.6667, 0.6667, 0.4703], ["C", 0.8333, 0.0, 0.4703], ["C", 0.6667, 0.1667, 0.4703], ["C", 0.8333, 0.5, 0.4703], ["C", 0.0, 0.8333, 0.4703], ["C", 0.0, 0.3333, 0.4703], ["Si", 0.1667, 0.6667, 0.4294], ["Si", 0.3333, 0.0, 0.4294], ["Si", 0.1667, 0.1667, 0.4294], ["Si", 0.3333, 0.5, 0.4294], ["Si", 0.5, 0.8333, 0.4294], ["Si", 0.5, 0.3333, 0.4294], ["Si", 0.6667, 0.6667, 0.4294], ["Si", 0.8333, 0.0, 0.4294], ["Si", 0.6667, 0.1667, 0.4294], ["Si", 0.8333, 0.5, 0.4294], ["Si", 0.0, 0.8333, 0.4294], ["Si", 0.0, 0.3333, 0.4294], ["C", 1.0, 0.5, 0.4159], ["C", 0.1667, 0.8333, 0.4159], ["C", 0.0, 0.0, 0.4159], ["C", 0.1667, 0.3333, 0.4159], ["C", 0.3333, 0.6667, 0.4159], ["C", 0.3333, 0.1667, 0.4159], ["C", 0.5, 0.5, 0.4159], ["C", 0.6667, 0.8333, 0.4159], ["C", 0.5, 1.0, 0.4159], ["C", 0.6667, 0.3333, 0.4159], ["C", 0.8333, 0.6667, 0.4159], ["C", 0.8333, 0.1667, 0.4159], ["Si", 1.0, 0.5, 0.375], ["Si", 0.1667, 0.8333, 0.375], ["Si", 0.0, 0.0, 0.375], ["Si", 0.1667, 0.3333, 0.375], ["Si", 0.3333, 0.6667, 0.375], ["Si", 0.3333, 0.1667, 0.375], ["Si", 0.5, 0.5, 0.375], ["Si", 0.6667, 0.8333, 0.375], ["Si", 0.5, 1.0, 0.375], ["Si", 0.6667, 0.3333, 0.375], ["Si", 0.8333, 0.6667, 0.375], ["Si", 0.8333, 0.1667, 0.375], ["C", 0.1667, 0.6667, 0.3613], ["C", 0.3333, 0.0, 0.3613], ["C", 0.1667, 0.1667, 0.3613], ["C", 0.3333, 0.5, 0.3613], ["C", 0.5, 0.8333, 0.3613], ["C", 0.5, 0.3333, 0.3613], ["C", 0.6667, 0.6667, 0.3613], ["C", 0.8333, 0.0, 0.3613], ["C", 0.6667, 0.1667, 0.3613], ["C", 0.8333, 0.5, 0.3613], ["C", 0.0, 0.8333, 0.3613], ["C", 0.0, 0.3333, 0.3613], ["H", 0.1667, 0.6667, 0.3382], ["H", 0.3333, 0.0, 0.3382], ["H", 0.1667, 0.1667, 0.3382], ["H", 0.3333, 0.5, 0.3382], ["H", 0.5, 0.8333, 0.3382], ["H", 0.5, 0.3333, 0.3382], ["H", 0.6667, 0.6667, 0.3382], ["H", 0.8333, 0.0, 0.3382], ["H", 0.6667, 0.1667, 0.3382], ["H", 0.8333, 0.5, 0.3382], ["H", 0.0, 0.8333, 0.3382], ["H", 0.0, 0.3333, 0.3382], ["Si", 0.9938, 0.4959, 0.001], ["Si", 0.1637, 0.8294, 0.9993], ["Si", 0.0028, 0.0042, 0.0035], ["Si", 0.1624, 0.3332, 0.9999], ["Si", 0.3373, 0.6655, 0.0005], ["Si", 0.323, 0.1633, 0.9985], ["Si", 0.496, 0.4945, 0.9967], ["Si", 0.67, 0.8305, 0.0003], ["Si", 0.5043, 0.0051, 0.0011], ["Si", 0.6711, 0.3384, 0.0006], ["Si", 0.83, 0.673, 0.0007], ["Si", 0.8273, 0.1632, 0.0007], ["C", 0.1658, 0.6636, 0.0123], ["C", 0.3307, 0.9983, 0.0118], ["C", 0.1674, 0.1704, 0.0152], ["C", 0.333, 0.4988, 0.0133], ["C", 0.5027, 0.8351, 0.0128], ["C", 0.4968, 0.3281, 0.0115], ["C", 0.6609, 0.662, 0.0139], ["C", 0.8325, 0.9998, 0.0143], ["C", 0.667, 0.1706, 0.015], ["C", 0.8338, 0.5063, 0.014], ["C", 0.0011, 0.8338, 0.0143], ["C", 0.9942, 0.3309, 0.0138], ["Si", 0.1664, 0.6659, 0.0542], ["Si", 0.3326, 0.0001, 0.0539], ["Si", 0.1676, 0.1681, 0.0552], ["Si", 0.3338, 0.4998, 0.054], ["Si", 0.5008, 0.8333, 0.0543], ["Si", 0.4988, 0.3322, 0.0535], ["Si", 0.6649, 0.6652, 0.0544], ["Si", 0.8329, 0.0001, 0.0549], ["Si", 0.6668, 0.1677, 0.0551], ["Si", 0.8333, 0.5013, 0.0548], ["Si", 0.0004, 0.833, 0.0549], ["Si", 0.9989, 0.3328, 0.0546], ["C", 0.1667, 0.5, 0.068], ["C", 0.3333, 0.8333, 0.068], ["C", 0.1667, 1.0, 0.068], ["C", 0.3333, 0.3333, 0.068], ["C", 0.5, 0.6667, 0.068], ["C", 0.5, 0.1667, 0.068], ["C", 0.6667, 0.5, 0.068], ["C", 0.8333, 0.8333, 0.068], ["C", 0.6667, 1.0, 0.068], ["C", 0.8333, 0.3333, 0.068], ["C", 0.0, 0.6667, 0.068], ["C", 0.0, 0.1667, 0.068], ["Si", 0.1667, 0.5, 0.1089], ["Si", 0.3333, 0.8333, 0.1089], ["Si", 0.1667, 1.0, 0.1089], ["Si", 0.3333, 0.3333, 0.1089], ["Si", 0.5, 0.6667, 0.1089], ["Si", 0.5, 0.1667, 0.1089], ["Si", 0.6667, 0.5, 0.1089], ["Si", 0.8333, 0.8333, 0.1089], ["Si", 0.6667, 1.0, 0.1089], ["Si", 0.8333, 0.3333, 0.1089], ["Si", 0.0, 0.6667, 0.1089], ["Si", 0.0, 0.1667, 0.1089], ["C", 0.1667, 0.6667, 0.1226], ["C", 0.3333, 0.0, 0.1226], ["C", 0.1667, 0.1667, 0.1226], ["C", 0.3333, 0.5, 0.1226], ["C", 0.5, 0.8333, 0.1226], ["C", 0.5, 0.3333, 0.1226], ["C", 0.6667, 0.6667, 0.1226], ["C", 0.8333, 0.0, 0.1226], ["C", 0.6667, 0.1667, 0.1226], ["C", 0.8333, 0.5, 0.1226], ["C", 0.0, 0.8333, 0.1226], ["C", 0.0, 0.3333, 0.1226], ["Si", 0.1667, 0.6667, 0.1634], ["Si", 0.3333, 0.0, 0.1634], ["Si", 0.1667, 0.1667, 0.1634], ["Si", 0.3333, 0.5, 0.1634], ["Si", 0.5, 0.8333, 0.1634], ["Si", 0.5, 0.3333, 0.1634], ["Si", 0.6667, 0.6667, 0.1634], ["Si", 0.8333, 0.0, 0.1634], ["Si", 0.6667, 0.1667, 0.1634], ["Si", 0.8333, 0.5, 0.1634], ["Si", 0.0, 0.8333, 0.1634], ["Si", 0.0, 0.3333, 0.1634], ["C", 1.0, 0.5, 0.1769], ["C", 0.1667, 0.8333, 0.1769], ["C", 0.0, 0.0, 0.1769], ["C", 0.1667, 0.3333, 0.1769], ["C", 0.3333, 0.6667, 0.1769], ["C", 0.3333, 0.1667, 0.1769], ["C", 0.5, 0.5, 0.1769], ["C", 0.6667, 0.8333, 0.1769], ["C", 0.5, 1.0, 0.1769], ["C", 0.6667, 0.3333, 0.1769], ["C", 0.8333, 0.6667, 0.1769], ["C", 0.8333, 0.1667, 0.1769], ["Si", 1.0, 0.5, 0.2179], ["Si", 0.1667, 0.8333, 0.2179], ["Si", 0.0, 0.0, 0.2179], ["Si", 0.1667, 0.3333, 0.2179], ["Si", 0.3333, 0.6667, 0.2179], ["Si", 0.3333, 0.1667, 0.2179], ["Si", 0.5, 0.5, 0.2179], ["Si", 0.6667, 0.8333, 0.2179], ["Si", 0.5, 1.0, 0.2179], ["Si", 0.6667, 0.3333, 0.2179], ["Si", 0.8333, 0.6667, 0.2179], ["Si", 0.8333, 0.1667, 0.2179], ["C", 0.1667, 0.6667, 0.2315], ["C", 0.3333, 0.0, 0.2315], ["C", 0.1667, 0.1667, 0.2315], ["C", 0.3333, 0.5, 0.2315], ["C", 0.5, 0.8333, 0.2315], ["C", 0.5, 0.3333, 0.2315], ["C", 0.6667, 0.6667, 0.2315], ["C", 0.8333, 0.0, 0.2315], ["C", 0.6667, 0.1667, 0.2315], ["C", 0.8333, 0.5, 0.2315], ["C", 0.0, 0.8333, 0.2315], ["C", 0.0, 0.3333, 0.2315], ["H", 0.1667, 0.6667, 0.2547], ["H", 0.3333, 0.0, 0.2547], ["H", 0.1667, 0.1667, 0.2547], ["H", 0.3333, 0.5, 0.2547], ["H", 0.5, 0.8333, 0.2547], ["H", 0.5, 0.3333, 0.2547], ["H", 0.6667, 0.6667, 0.2547], ["H", 0.8333, 0.0, 0.2547], ["H", 0.6667, 0.1667, 0.2547], ["H", 0.8333, 0.5, 0.2547], ["H", 0.0, 0.8333, 0.2547], ["H", 0.0, 0.3333, 0.2547], ["B", 0.7064, 0.6108, 0.811], ["B", 0.4937, 0.6595, 0.806], ["B", 0.1236, 0.7421, 0.9384], ["O", 0.4401, 0.8098, 0.8741], ["O", 0.594, 0.7966, 0.7923], ["O", 0.0353, 0.2035, 0.7251], ["O", 0.4177, 0.2479, 0.6776], ["O", 0.8388, 0.4705, 0.9221], ["O", 0.184, 0.8068, 0.8102], ["O", 0.5322, 0.0266, 0.9661], ["O", 0.1088, 0.0394, 0.9226], ["O", 0.5133, 0.5073, 0.6301], ["O", 0.205, 0.3856, 0.818], ["B", 0.6549, 0.637, 0.7046], ["B", 0.9311, 0.7479, 0.7089], ["B", 0.4875, 0.8059, 0.8471], ["B", 0.9106, 0.599, 0.9067], ["O", 0.8722, 0.6048, 0.8798], ["O", 0.7762, 0.3643, 0.6994], ["O", 0.7291, 0.388, 0.7487], ["B", 0.2523, 0.3785, 0.8875], ["O", 0.0114, 0.0324, 0.6275], ["B", 0.627, 0.8574, 0.7165], ["Mg", 0.372, 0.378, 0.797], ["B", 0.9697, 0.9486, 0.9109], ["O", 0.4908, 0.4798, 0.9625], ["O", 0.2078, 0.6834, 0.9288], ["O", 0.3291, 0.1875, 0.8132], ["B", 0.9865, 0.0873, 0.8162], ["O", 0.22, 0.9367, 0.7002], ["O", 0.3297, 0.3112, 0.8839], ["O", 0.1356, 0.5611, 0.8104], ["O", 0.5806, 0.9346, 0.8326], ["O", 0.6227, 0.5584, 0.6764], ["B", 0.5589, 0.9784, 0.7311], ["B", 0.6295, 0.9252, 0.804], ["B", 0.2415, 0.7582, 0.6426], ["O", 0.1398, 0.2954, 0.6282], ["O", 0.9502, 0.9584, 0.882], ["O", 0.4485, 0.6787, 0.8349], ["O", 0.9878, 0.0919, 0.788], ["B", 0.7961, 0.7984, 0.9523], ["O", 0.9723, 0.4842, 0.9642], ["O", 0.6988, 0.8312, 0.9653], ["O", 0.7086, 0.0592, 0.7927], ["O", 0.7916, 0.1364, 0.6275], ["B", 0.8708, 0.6128, 0.8499], ["O", 0.5462, 0.5466, 0.7263], ["O", 0.5164, 0.693, 0.6609], ["O", 0.8303, 0.7006, 0.9654], ["O", 0.89, 0.3005, 0.7364], ["B", 0.8433, 0.5165, 0.6287], ["B", 0.1584, 0.8006, 0.6885], ["O", 0.179, 0.8258, 0.6277], ["O", 0.9076, 0.2438, 0.6869], ["O", 0.6278, 0.9515, 0.6626], ["O", 0.979, 0.6136, 0.8347], ["O", 0.792, 0.6455, 0.7157], ["O", 0.6597, 0.1484, 0.9247], ["O", 0.446, 0.3575, 0.7585], ["O", 0.0154, 0.0094, 0.9685], ["O", 0.1721, 0.1633, 0.6655], ["B", 0.6074, 0.8292, 0.6504], ["O", 0.8443, 0.6453, 0.6269], ["O", 0.0142, 0.7032, 0.6943], ["O", 0.5222, 0.0711, 0.7391], ["O", 0.1463, 0.3277, 0.9659], ["O", 0.7062, 0.3878, 0.6277], ["Mg", 0.6448, 0.1452, 0.8239], ["B", 0.6647, 0.1063, 0.952], ["B", 0.7906, 0.2621, 0.6825], ["Mg", 0.613, 0.3518, 0.6691], ["O", 0.4848, 0.2294, 0.9152], ["O", 0.1754, 0.9923, 0.8628], ["B", 0.4613, 0.2019, 0.8201], ["Mg", 0.146, 0.4631, 0.9397], ["Mg", 0.4054, 0.3623, 0.9275], ["O", 0.4413, 0.0061, 0.8988], ["O", 0.3471, 0.6649, 0.9648], ["O", 0.1595, 0.8221, 0.9634], ["O", 0.273, 0.4505, 0.913], ["O", 0.7963, 0.1498, 0.9654], ["O", 0.3564, 0.5753, 0.7891], ["O", 0.489, 0.8369, 0.7201], ["O", 0.3346, 0.1749, 0.6289], ["O", 0.4637, 0.8233, 0.9242], ["O", 0.6845, 0.8337, 0.626], ["B", 0.5493, 0.5877, 0.6552], ["O", 0.2036, 0.1192, 0.7259], ["B", 0.1019, 0.1625, 0.6407], ["Mg", 0.8519, 0.0983, 0.7621], ["O", 0.1457, 0.3681, 0.8683], ["B", 0.233, 0.5196, 0.8059], ["B", 0.0453, 0.9807, 0.8604], ["O", 0.5545, 0.5618, 0.8083], ["B", 0.1032, 0.6701, 0.8176], ["O", 0.2877, 0.372, 0.7236], ["B", 0.1372, 0.9834, 0.7142], ["B", 0.9515, 0.2563, 0.7148], ["B", 0.3489, 0.7316, 0.9396], ["B", 0.3141, 0.197, 0.6585], ["O", 0.9904, 0.8897, 0.7178], ["O", 0.7089, 0.3627, 0.9654], ["O", 0.7089, 0.9983, 0.7298], ["O", 0.8484, 0.8553, 0.9258], ["B", 0.4507, 0.8828, 0.8982], ["O", 0.6781, 0.1927, 0.665], ["O", 0.494, 0.1669, 0.8465], ["Mg", 0.3594, 0.1474, 0.8781], ["O", 0.3075, 0.6924, 0.6284], ["Mg", 0.1859, 0.9786, 0.8194], ["Mg", 0.7014, 0.5541, 0.7539], ["B", 0.6571, 0.0749, 0.6447], ["B", 0.4241, 0.4222, 0.7349], ["B", 0.1777, 0.2312, 0.7239], ["O", 0.0148, 0.7217, 0.9209], ["O", 0.526, 0.034, 0.6275], ["B", 0.7976, 0.3559, 0.7292], ["O", 0.2347, 0.757, 0.6718], ["O", 0.5665, 0.2385, 0.7995], ["B", 0.1096, 0.3148, 0.8412], ["O", 0.2769, 0.1431, 0.9628], ["O", 0.6827, 0.7819, 0.7053], ["O", 0.0012, 0.9791, 0.8311], ["O", 0.7498, 0.6075, 0.8391], ["O", 0.9663, 0.5057, 0.627], ["B", 0.836, 0.4388, 0.9506], ["Mg", 0.5306, 0.2289, 0.7587], ["B", 0.136, 0.0662, 0.9515], ["O", 0.7903, 0.6484, 0.7881], ["O", 0.9839, 0.1898, 0.8354], ["B", 0.53, 0.135, 0.9146]]}, "structure_after_r2scan": {"lattice_angstrom": [[9.228, 5.328, 0.0], [-9.228, 5.328, 0.0], [0.0, 0.0, 46.224]], "sites_fractional": [["Si", 0.9984, 0.4993, 0.5913], ["Si", 0.1701, 0.8324, 0.5929], ["Si", 0.0012, 0.0053, 0.5923], ["Si", 0.1623, 0.3273, 0.5934], ["Si", 0.3309, 0.6702, 0.5927], ["Si", 0.3336, 0.1666, 0.5938], ["Si", 0.5022, 0.5023, 0.5946], ["Si", 0.6693, 0.8334, 0.5913], ["Si", 0.5049, 0.0058, 0.5931], ["Si", 0.6697, 0.3378, 0.5916], ["Si", 0.8355, 0.6684, 0.5916], ["Si", 0.8255, 0.1599, 0.5933], ["C", 0.1646, 0.6652, 0.5782], ["C", 0.3349, 0.0009, 0.58], ["C", 0.1694, 0.1676, 0.5784], ["C", 0.3323, 0.5002, 0.5818], ["C", 0.501, 0.8349, 0.5795], ["C", 0.5003, 0.335, 0.5804], ["C", 0.6672, 0.6653, 0.579], ["C", 0.834, 0.0, 0.5782], ["C", 0.6675, 0.1711, 0.5784], ["C", 0.8341, 0.5018, 0.5771], ["C", 0.0029, 0.8367, 0.5806], ["C", 0.9971, 0.3305, 0.5805], ["Si", 0.1661, 0.6663, 0.538], ["Si", 0.3337, 0.0003, 0.5389], ["Si", 0.1673, 0.1668, 0.5383], ["Si", 0.3332, 0.4998, 0.5393], ["Si", 0.5, 0.8337, 0.5386], ["Si", 0.4999, 0.3335, 0.5389], ["Si", 0.6665, 0.6657, 0.5383], ["Si", 0.8336, 0.0003, 0.5381], ["Si", 0.6668, 0.1676, 0.5382], ["Si", 0.8332, 0.5, 0.5374], ["Si", 0.0007, 0.8341, 0.5388], ["Si", 0.9991, 0.3323, 0.5388], ["C", 0.1667, 0.5, 0.5249], ["C", 0.3333, 0.8333, 0.5249], ["C", 0.1667, 1.0, 0.5249], ["C", 0.3333, 0.3333, 0.5249], ["C", 0.5, 0.6667, 0.5249], ["C", 0.5, 0.1667, 0.5249], ["C", 0.6667, 0.5, 0.5249], ["C", 0.8333, 0.8333, 0.5249], ["C", 0.6667, 1.0, 0.5249], ["C", 0.8333, 0.3333, 0.5249], ["C", 0.0, 0.6667, 0.5249], ["C", 0.0, 0.1667, 0.5249], ["Si", 0.1667, 0.5, 0.4839], ["Si", 0.3333, 0.8333, 0.4839], ["Si", 0.1667, 1.0, 0.4839], ["Si", 0.3333, 0.3333, 0.4839], ["Si", 0.5, 0.6667, 0.4839], ["Si", 0.5, 0.1667, 0.4839], ["Si", 0.6667, 0.5, 0.4839], ["Si", 0.8333, 0.8333, 0.4839], ["Si", 0.6667, 1.0, 0.4839], ["Si", 0.8333, 0.3333, 0.4839], ["Si", 0.0, 0.6667, 0.4839], ["Si", 0.0, 0.1667, 0.4839], ["C", 0.1667, 0.6667, 0.4703], ["C", 0.3333, 0.0, 0.4703], ["C", 0.1667, 0.1667, 0.4703], ["C", 0.3333, 0.5, 0.4703], ["C", 0.5, 0.8333, 0.4703], ["C", 0.5, 0.3333, 0.4703], ["C", 0.6667, 0.6667, 0.4703], ["C", 0.8333, 0.0, 0.4703], ["C", 0.6667, 0.1667, 0.4703], ["C", 0.8333, 0.5, 0.4703], ["C", 0.0, 0.8333, 0.4703], ["C", 0.0, 0.3333, 0.4703], ["Si", 0.1667, 0.6667, 0.4294], ["Si", 0.3333, 0.0, 0.4294], ["Si", 0.1667, 0.1667, 0.4294], ["Si", 0.3333, 0.5, 0.4294], ["Si", 0.5, 0.8333, 0.4294], ["Si", 0.5, 0.3333, 0.4294], ["Si", 0.6667, 0.6667, 0.4294], ["Si", 0.8333, 0.0, 0.4294], ["Si", 0.6667, 0.1667, 0.4294], ["Si", 0.8333, 0.5, 0.4294], ["Si", 0.0, 0.8333, 0.4294], ["Si", 0.0, 0.3333, 0.4294], ["C", 1.0, 0.5, 0.4159], ["C", 0.1667, 0.8333, 0.4159], ["C", 0.0, 0.0, 0.4159], ["C", 0.1667, 0.3333, 0.4159], ["C", 0.3333, 0.6667, 0.4159], ["C", 0.3333, 0.1667, 0.4159], ["C", 0.5, 0.5, 0.4159], ["C", 0.6667, 0.8333, 0.4159], ["C", 0.5, 1.0, 0.4159], ["C", 0.6667, 0.3333, 0.4159], ["C", 0.8333, 0.6667, 0.4159], ["C", 0.8333, 0.1667, 0.4159], ["Si", 1.0, 0.5, 0.375], ["Si", 0.1667, 0.8333, 0.375], ["Si", 0.0, 0.0, 0.375], ["Si", 0.1667, 0.3333, 0.375], ["Si", 0.3333, 0.6667, 0.375], ["Si", 0.3333, 0.1667, 0.375], ["Si", 0.5, 0.5, 0.375], ["Si", 0.6667, 0.8333, 0.375], ["Si", 0.5, 1.0, 0.375], ["Si", 0.6667, 0.3333, 0.375], ["Si", 0.8333, 0.6667, 0.375], ["Si", 0.8333, 0.1667, 0.375], ["C", 0.1667, 0.6667, 0.3613], ["C", 0.3333, 0.0, 0.3613], ["C", 0.1667, 0.1667, 0.3613], ["C", 0.3333, 0.5, 0.3613], ["C", 0.5, 0.8333, 0.3613], ["C", 0.5, 0.3333, 0.3613], ["C", 0.6667, 0.6667, 0.3613], ["C", 0.8333, 0.0, 0.3613], ["C", 0.6667, 0.1667, 0.3613], ["C", 0.8333, 0.5, 0.3613], ["C", 0.0, 0.8333, 0.3613], ["C", 0.0, 0.3333, 0.3613], ["H", 0.1667, 0.6667, 0.3382], ["H", 0.3333, 0.0, 0.3382], ["H", 0.1667, 0.1667, 0.3382], ["H", 0.3333, 0.5, 0.3382], ["H", 0.5, 0.8333, 0.3382], ["H", 0.5, 0.3333, 0.3382], ["H", 0.6667, 0.6667, 0.3382], ["H", 0.8333, 0.0, 0.3382], ["H", 0.6667, 0.1667, 0.3382], ["H", 0.8333, 0.5, 0.3382], ["H", 0.0, 0.8333, 0.3382], ["H", 0.0, 0.3333, 0.3382], ["Si", 0.9941, 0.4949, 0.0012], ["Si", 0.1636, 0.8284, 0.9993], ["Si", 0.0026, 0.0029, 0.0034], ["Si", 0.1621, 0.331, 0.0001], ["Si", 0.3363, 0.6635, 0.0007], ["Si", 0.3231, 0.1622, 0.9986], ["Si", 0.4965, 0.494, 0.9969], ["Si", 0.6701, 0.8296, 0.0002], ["Si", 0.5045, 0.0042, 0.0008], ["Si", 0.6712, 0.3371, 0.0003], ["Si", 0.8299, 0.6716, 0.0007], ["Si", 0.8281, 0.1621, 0.0009], ["C", 0.1657, 0.6629, 0.0124], ["C", 0.331, 0.9973, 0.0117], ["C", 0.1672, 0.1689, 0.0153], ["C", 0.3327, 0.4974, 0.0134], ["C", 0.5022, 0.8339, 0.0126], ["C", 0.4972, 0.3273, 0.0114], ["C", 0.6611, 0.6614, 0.014], ["C", 0.8327, 0.9987, 0.0143], ["C", 0.6671, 0.1696, 0.0149], ["C", 0.8337, 0.5052, 0.0139], ["C", 0.0011, 0.8328, 0.0142], ["C", 0.9945, 0.3301, 0.0139], ["Si", 0.1662, 0.6657, 0.0542], ["Si", 0.3327, 0.9999, 0.0538], ["Si", 0.1675, 0.1678, 0.0551], ["Si", 0.3337, 0.4994, 0.054], ["Si", 0.5009, 0.8331, 0.0542], ["Si", 0.4989, 0.3318, 0.0535], ["Si", 0.6649, 0.665, 0.0544], ["Si", 0.833, 0.9999, 0.0549], ["Si", 0.6668, 0.1676, 0.055], ["Si", 0.8332, 0.5012, 0.0547], ["Si", 0.0003, 0.8328, 0.0548], ["Si", 0.9988, 0.3325, 0.0546], ["C", 0.1667, 0.5, 0.068], ["C", 0.3333, 0.8333, 0.068], ["C", 0.1667, 1.0, 0.068], ["C", 0.3333, 0.3333, 0.068], ["C", 0.5, 0.6667, 0.068], ["C", 0.5, 0.1667, 0.068], ["C", 0.6667, 0.5, 0.068], ["C", 0.8333, 0.8333, 0.068], ["C", 0.6667, 1.0, 0.068], ["C", 0.8333, 0.3333, 0.068], ["C", 0.0, 0.6667, 0.068], ["C", 0.0, 0.1667, 0.068], ["Si", 0.1667, 0.5, 0.1089], ["Si", 0.3333, 0.8333, 0.1089], ["Si", 0.1667, 1.0, 0.1089], ["Si", 0.3333, 0.3333, 0.1089], ["Si", 0.5, 0.6667, 0.1089], ["Si", 0.5, 0.1667, 0.1089], ["Si", 0.6667, 0.5, 0.1089], ["Si", 0.8333, 0.8333, 0.1089], ["Si", 0.6667, 1.0, 0.1089], ["Si", 0.8333, 0.3333, 0.1089], ["Si", 0.0, 0.6667, 0.1089], ["Si", 0.0, 0.1667, 0.1089], ["C", 0.1667, 0.6667, 0.1226], ["C", 0.3333, 0.0, 0.1226], ["C", 0.1667, 0.1667, 0.1226], ["C", 0.3333, 0.5, 0.1226], ["C", 0.5, 0.8333, 0.1226], ["C", 0.5, 0.3333, 0.1226], ["C", 0.6667, 0.6667, 0.1226], ["C", 0.8333, 0.0, 0.1226], ["C", 0.6667, 0.1667, 0.1226], ["C", 0.8333, 0.5, 0.1226], ["C", 0.0, 0.8333, 0.1226], ["C", 0.0, 0.3333, 0.1226], ["Si", 0.1667, 0.6667, 0.1634], ["Si", 0.3333, 0.0, 0.1634], ["Si", 0.1667, 0.1667, 0.1634], ["Si", 0.3333, 0.5, 0.1634], ["Si", 0.5, 0.8333, 0.1634], ["Si", 0.5, 0.3333, 0.1634], ["Si", 0.6667, 0.6667, 0.1634], ["Si", 0.8333, 0.0, 0.1634], ["Si", 0.6667, 0.1667, 0.1634], ["Si", 0.8333, 0.5, 0.1634], ["Si", 0.0, 0.8333, 0.1634], ["Si", 0.0, 0.3333, 0.1634], ["C", 1.0, 0.5, 0.1769], ["C", 0.1667, 0.8333, 0.1769], ["C", 0.0, 0.0, 0.1769], ["C", 0.1667, 0.3333, 0.1769], ["C", 0.3333, 0.6667, 0.1769], ["C", 0.3333, 0.1667, 0.1769], ["C", 0.5, 0.5, 0.1769], ["C", 0.6667, 0.8333, 0.1769], ["C", 0.5, 1.0, 0.1769], ["C", 0.6667, 0.3333, 0.1769], ["C", 0.8333, 0.6667, 0.1769], ["C", 0.8333, 0.1667, 0.1769], ["Si", 1.0, 0.5, 0.2179], ["Si", 0.1667, 0.8333, 0.2179], ["Si", 0.0, 0.0, 0.2179], ["Si", 0.1667, 0.3333, 0.2179], ["Si", 0.3333, 0.6667, 0.2179], ["Si", 0.3333, 0.1667, 0.2179], ["Si", 0.5, 0.5, 0.2179], ["Si", 0.6667, 0.8333, 0.2179], ["Si", 0.5, 1.0, 0.2179], ["Si", 0.6667, 0.3333, 0.2179], ["Si", 0.8333, 0.6667, 0.2179], ["Si", 0.8333, 0.1667, 0.2179], ["C", 0.1667, 0.6667, 0.2315], ["C", 0.3333, 0.0, 0.2315], ["C", 0.1667, 0.1667, 0.2315], ["C", 0.3333, 0.5, 0.2315], ["C", 0.5, 0.8333, 0.2315], ["C", 0.5, 0.3333, 0.2315], ["C", 0.6667, 0.6667, 0.2315], ["C", 0.8333, 0.0, 0.2315], ["C", 0.6667, 0.1667, 0.2315], ["C", 0.8333, 0.5, 0.2315], ["C", 0.0, 0.8333, 0.2315], ["C", 0.0, 0.3333, 0.2315], ["H", 0.1667, 0.6667, 0.2547], ["H", 0.3333, 0.0, 0.2547], ["H", 0.1667, 0.1667, 0.2547], ["H", 0.3333, 0.5, 0.2547], ["H", 0.5, 0.8333, 0.2547], ["H", 0.5, 0.3333, 0.2547], ["H", 0.6667, 0.6667, 0.2547], ["H", 0.8333, 0.0, 0.2547], ["H", 0.6667, 0.1667, 0.2547], ["H", 0.8333, 0.5, 0.2547], ["H", 0.0, 0.8333, 0.2547], ["H", 0.0, 0.3333, 0.2547], ["B", 0.7073, 0.5817, 0.8143], ["B", 0.4994, 0.6361, 0.8119], ["B", 0.1234, 0.7396, 0.9385], ["O", 0.4143, 0.796, 0.8751], ["O", 0.6027, 0.7712, 0.7984], ["O", 0.0348, 0.1653, 0.7246], ["O", 0.4167, 0.2242, 0.6779], ["O", 0.8436, 0.4616, 0.9216], ["O", 0.2516, 0.809, 0.8136], ["O", 0.5344, 0.0268, 0.9659], ["O", 0.1094, 0.032, 0.9227], ["O", 0.5135, 0.5023, 0.6302], ["O", 0.2096, 0.3647, 0.8229], ["B", 0.6538, 0.603, 0.706], ["B", 0.9301, 0.7103, 0.7106], ["B", 0.4788, 0.7845, 0.8508], ["B", 0.9248, 0.5869, 0.9058], ["O", 0.9206, 0.5839, 0.877], ["O", 0.778, 0.3344, 0.7028], ["O", 0.7322, 0.3502, 0.7522], ["B", 0.2495, 0.3677, 0.8897], ["O", 0.0127, 0.0301, 0.6275], ["B", 0.6259, 0.8202, 0.7208], ["Mg", 0.3762, 0.3556, 0.8004], ["B", 0.9716, 0.9388, 0.911], ["O", 0.4934, 0.4797, 0.9628], ["O", 0.2086, 0.6821, 0.9288], ["O", 0.3428, 0.1691, 0.8165], ["B", 0.9999, 0.0722, 0.8174], ["O", 0.2185, 0.9035, 0.7016], ["O", 0.3259, 0.2998, 0.8854], ["O", 0.1499, 0.5486, 0.8184], ["O", 0.5833, 0.9114, 0.8374], ["O", 0.6214, 0.5354, 0.6767], ["B", 0.5562, 0.9392, 0.7355], ["B", 0.6375, 0.9007, 0.8095], ["B", 0.2447, 0.7457, 0.6421], ["O", 0.142, 0.2923, 0.6284], ["O", 0.9555, 0.9404, 0.8816], ["O", 0.4483, 0.6561, 0.8402], ["O", 0.0035, 0.085, 0.7892], ["B", 0.7952, 0.7949, 0.9523], ["O", 0.9748, 0.4824, 0.9643], ["O", 0.6992, 0.8295, 0.9652], ["O", 0.7193, 0.0334, 0.798], ["O", 0.7917, 0.1276, 0.6272], ["B", 0.9003, 0.6092, 0.8486], ["O", 0.5451, 0.5062, 0.727], ["O", 0.5293, 0.6857, 0.663], ["O", 0.8295, 0.6977, 0.9654], ["O", 0.8881, 0.2583, 0.7383], ["B", 0.8438, 0.5127, 0.6288], ["B", 0.1562, 0.7702, 0.6887], ["O", 0.1851, 0.8184, 0.628], ["O", 0.9003, 0.2078, 0.6882], ["O", 0.629, 0.9426, 0.6628], ["O", 0.012, 0.6585, 0.8298], ["O", 0.79, 0.6063, 0.7166], ["O", 0.6639, 0.1432, 0.9244], ["O", 0.4516, 0.3295, 0.7618], ["O", 0.0152, 0.0077, 0.9684], ["O", 0.1749, 0.1584, 0.6655], ["B", 0.6107, 0.8202, 0.651], ["O", 0.8433, 0.6406, 0.627], ["O", 0.0118, 0.6711, 0.6941], ["O", 0.52, 0.032, 0.7438], ["O", 0.1453, 0.322, 0.966], ["O", 0.7072, 0.3827, 0.6278], ["Mg", 0.6532, 0.1216, 0.8288], ["B", 0.6679, 0.1043, 0.9521], ["B", 0.7906, 0.2379, 0.6842], ["Mg", 0.6119, 0.3305, 0.6688], ["O", 0.4912, 0.228, 0.9163], ["O", 0.185, 0.9747, 0.865], ["B", 0.4757, 0.1848, 0.8237], ["Mg", 0.149, 0.4602, 0.9405], ["Mg", 0.4108, 0.3597, 0.9284], ["O", 0.4377, 0.9996, 0.901], ["O", 0.3426, 0.6571, 0.9649], ["O", 0.1596, 0.8207, 0.9632], ["O", 0.2789, 0.4485, 0.9142], ["O", 0.7986, 0.1473, 0.9655], ["O", 0.3627, 0.5542, 0.7943], ["O", 0.4874, 0.7991, 0.7237], ["O", 0.3356, 0.1696, 0.6287], ["O", 0.4644, 0.8166, 0.9247], ["O", 0.6803, 0.8236, 0.6258], ["B", 0.5537, 0.576, 0.656], ["O", 0.2029, 0.0821, 0.7283], ["B", 0.1045, 0.1596, 0.6407], ["Mg", 0.8523, 0.0732, 0.7654], ["O", 0.1333, 0.3468, 0.872], ["B", 0.2435, 0.5021, 0.8122], ["B", 0.0561, 0.9643, 0.8611], ["O", 0.5557, 0.5353, 0.815], ["B", 0.1456, 0.6778, 0.8203], ["O", 0.2867, 0.3342, 0.7269], ["B", 0.1361, 0.9452, 0.7171], ["B", 0.9476, 0.2159, 0.7158], ["B", 0.3482, 0.7263, 0.9399], ["B", 0.314, 0.1845, 0.6587], ["O", 0.9913, 0.848, 0.722], ["O", 0.7113, 0.3597, 0.9651], ["O", 0.7064, 0.9593, 0.7346], ["O", 0.8479, 0.8509, 0.9257], ["B", 0.4416, 0.874, 0.8994], ["O", 0.6826, 0.1833, 0.6651], ["O", 0.5087, 0.1572, 0.8506], ["Mg", 0.364, 0.1416, 0.8798], ["O", 0.314, 0.6845, 0.6277], ["Mg", 0.2052, 0.9565, 0.8224], ["Mg", 0.6991, 0.5134, 0.7553], ["B", 0.6581, 0.0656, 0.6445], ["B", 0.4244, 0.3861, 0.7374], ["B", 0.1765, 0.1938, 0.7259], ["O", 0.0117, 0.7136, 0.921], ["O", 0.5272, 0.0265, 0.6277], ["B", 0.7989, 0.3186, 0.7321], ["O", 0.2333, 0.7324, 0.6711], ["O", 0.5781, 0.2123, 0.803], ["B", 0.1075, 0.2921, 0.8449], ["O", 0.277, 0.1412, 0.9628], ["O", 0.6832, 0.748, 0.7088], ["O", 0.0208, 0.9656, 0.8313], ["O", 0.7659, 0.5852, 0.8416], ["O", 0.9673, 0.5031, 0.6268], ["B", 0.8388, 0.4345, 0.9504], ["Mg", 0.5329, 0.194, 0.7627], ["B", 0.1362, 0.0629, 0.9516], ["O", 0.7775, 0.6106, 0.7898], ["O", 0.9874, 0.1651, 0.8378], ["B", 0.533, 0.1307, 0.9156]]}, "definitions": "The barrier for holes is the channel's valence edge less the insulator's, and that for electrons is the insulator's conduction edge less the channel's. By our own rule, the glass's valence edge passes over one filled level for every 20 anions, which in oxides usually puts it 0.2 to 0.7 eV under the highest, and with nitrogen can put it further. Its conduction edge passes over up to as many empty levels that are spread over fewer than ten atoms.", "notes_on_the_results": {"known_limit": "Against 12 measured cases on GaN and SiC, ten of this method's conduction edges were within about 0.8 eV, as often high as low. MgO's was about 3 eV too low, and that of an oxide of Al and Ti 1.5 eV too high. So a change in the barrier for electrons between insulators was no better than predicting none. "}, "run_times": ["r²SCAN and HSE06 on the channel's crystal (8 atoms): 8 s on 16 vCPUs (Intel Xeon).", "melt, quench and vibrations of the glass with PET-MAD, 6 runs (132 atoms): 3,527 to 3,620 s each on 4 vCPUs (AMD EPYC).", "r²SCAN relaxation of the glass in the DFT code, 6 runs (132 atoms): 134 to 739 s each on 16 vCPUs (AMD EPYC, Intel Xeon).", "levels of the glass in the DFT code, once with HSE06 and twice with dielectric-dependent PBE0, 6 runs (132 atoms): 233 to 580 s each on 16 vCPUs (AMD EPYC, Intel Xeon).", "melt and quench of the insulator on the channel with PET-MAD, 10 runs (300 atoms): 904 to 1,812 s each on 16 vCPUs (AMD EPYC, Intel Xeon).", "r²SCAN relaxation of the stack in the DFT code, 10 runs (396 atoms): 189 to 757 s each on 16 vCPUs (AMD EPYC, Intel Xeon)."]}